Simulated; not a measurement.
{"formula": "LiTl2PaSe4", "space_group": "P2/m", "property": "refractive index and optical absorption", "method": {"name": "r²SCAN+rVV10 by independent particles, moved to HSE06's gap, without excitons, local fields, phonons or spin–orbit coupling", "program": "dft", "known_error": "In our tests on 54 crystals with direct gaps over 1.2 eV, it missed the refractive index measured below the gap by 3% on average, while Abbe numbers were about a quarter too high, and absorption near the edge was often only half the measured."}, "notes": ["If p, d or f levels of Tl and Pa form a band edge, spin–orbit coupling mixes them, which can brighten a weak or forbidden transition, though not one that parity forbids, and can shrink the spread between polarisations. r²SCAN+rVV10 misplaces the f levels of Pa, so the transitions from or to them are unreliable.", "The onsets share the error of HSE06's gap. In our three tests on gaps that end in an empty f level, HSE06 without spin–orbit coupling lay 0 to 1.1 eV above the measured optical gap.", "Coordinates of k are in the reciprocal axes of the conventional cell.", "The remaining notes are on the crystal's structure and ground state.", "Few compounds of Pa have been made, so a missing competing phase is likelier than usual.", "Without spin–orbit coupling, a narrow gap in r²SCAN+rVV10 of a compound of Sb, Te, Hg or Tl can be too wide as well as too narrow.", "With spin–orbit coupling a gap in r²SCAN+rVV10 is usually too narrow, so it needn't be nearer the real one than the gap without."], "caution": "Some of these results are doubtful; see the notes after them.", "structure": {"cell": {"a": 6.815, "b": 4.198, "c": 7.999, "beta": 106.97}, "sites": [["Li", "1a", 0, 0, 0], ["Tl", "1f", 0, 0.5, 0.5], ["Tl", "1g", 0.5, 0, 0.5], ["Pa", "1e", 0.5, 0.5, 0], ["Se", "2m", 0.2663, 0, 0.7993], ["Se", "2n", 0.2489, 0.5, 0.203]], "relaxed_in": "r²SCAN+rVV10", "starting_structure": "a calculated one from the Alexandria database"}, "values": {"refractive_index_at_long_wavelengths": 2.78, "electronic_permittivity": 7.7, "refractive_index_at_589_nm": 3.11, "refractive_index_at_589_nm_by_polarisation": {"at 31° from a": 2.9, "along b": 3.04, "at 14° from c": 3.36}, "birefringence_at_long_wavelengths": 0.328, "birefringence_at_589_nm": 0.458, "abbe_number": null, "onset_of_direct_absorption_at_1_per_μm_eV": 2.32, "onset_above_band_gap_eV": 0.88, "onset_of_direct_absorption_at_10_per_μm_eV": 2.84, "direct_absorption_at_589_nm_per_μm": 0.048, "efficiency_of_an_ideal_solar_cell_0.5_μm_thick_by_direct_absorption_percent": 9.4}, "ground_state": {"method": "r²SCAN+rVV10", "program": "dft", "energy_above_hull_meV_per_atom": 0, "magnetic_order": "none"}, "notes_on_the_results": {"notes": ["Every transition is moved up by 0.88 eV, which makes the least direct gap 2.04 eV, as in HSE06. The band gap in HSE06 is 1.43 eV, and without phonons nothing is absorbed between the two.", "The transition across r²SCAN+rVV10's least direct gap, at the zone-boundary point k = (0, 0, 0.5), is forbidden or nearly so: its Kane energy 2|p|²/m is under 0.01 eV. The first transition at that point whose mean Kane energy is 1 eV or more lies 2.28 eV higher.", "Some polarisation reaches 1 per μm at 2.30 eV, and at 2.41 eV all of them do, a spread of 0.10 eV. The first polarisation lies at 4° from c and the last nearly perpendicular to the bc plane, 78° apart.", "Up to 9 eV, the mean ε₂, smoothed by 0.1 eV, has a peak of 13 at 5.6 eV.", "Light of 589 nm lies above the direct gap, so the index there is the real part of a complex one, which we haven't tested and which can change fast with the wavelength. The mean index rises by 0.3508 from 656 to 486 nm, for an Abbe number of 6.0, which doesn't count, since the crystal absorbs at or near those wavelengths.", "Sunlight (AM1.5G) offers 31.5 mA/cm² above the band gap of 1.43 eV, of which a film 500 nm thick on a mirror, with no reflection at its front, absorbs 9.2 by direct transitions. With only the radiative loss of a perfect absorber with that gap, a film's efficiency would be 9.4%. With so indirect a gap a real film also absorbs with a phonon's help, as silicon does, and could be far more efficient.", "Spin–orbit coupling, which is left out, narrows the least direct gap by 0.30 eV, and may move the onsets by as much. The absorption at 589 nm could then be much stronger. A solar cell's efficiency could be far from this one."]}, "run_times": {"this_property": ["HSE06 single point with band energies (8 atoms, 72 k-points, bands at 7 k-points): 98 s on 16 vCPUs (AMD EPYC).", "r²SCAN+rVV10 single point with independent-particle optics (8 atoms, 140 k-points, 70-point k-mesh for the optics, 105 bands, k·p interpolation between the k-points): 75 s on 4 vCPUs (Intel Xeon).", "r²SCAN+rVV10 single point with independent-particle optics (8 atoms, 140 k-points, 1 k-point for the optics, 25 empty bands): 42 s on 4 vCPUs (Intel Xeon).", "Together these used 34 vCPU-minutes."]}}